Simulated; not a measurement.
{"formula": "CaMnSiO4", "space_group": "Cmcm", "property": "magnetic ground state among collinear orders", "method": {"name": "r²SCAN+U (U = 1.7 eV on Mn)", "program": "dft", "known_error": "On oxides and halides with a U in our tests, it told rightly whether a magnet has a net moment or is an antiferromagnet in 158 of 184, missed measured ordered moments by 0.3 μB on average, and gave an order to 10 of 11 that really have none. Its competing phases and elements may have used any of our builds. Put on one zero, their energies agreed within 0.13 meV per atom in nine of ten, but about one magnetic run in fifty ended in another state."}, "notes": ["The moments are spins alone, and a site's is that within a sphere whose radius is about 0.4 of its atom's shortest bond.", "In our tests on oxides of divalent Mn or Ni, the gap in r²SCAN with a U was mostly too narrow, by up to 1.8 eV."], "caution": "Some of these results are doubtful; see the notes after them.", "structure": {"cell": {"a": 5.907, "b": 9.045, "c": 6.501}, "sites": [["Ca", "4a", 0, 0, 0], ["Mn", "4c", 0, 0.3341, 0.25], ["Si", "4c", 0, 0.642, 0.25], ["O", "8f", 0, 0.2557, 0.5446], ["O", "8g", 0.2182, 0.5272, 0.25]], "relaxed_in": "r²SCAN+U (U = 1.7 eV on Mn)", "starting_structure": "a calculated one from the Alexandria database"}, "values": {"magnetic_order": "antiferromagnetic", "kind_of_order_is_decided_in_this_method": true, "net_moment_μB_per_formula_unit": 0.0, "site_moments_μB": {"Mn": [4.07, -4.07]}, "list_of_orders": [{"order": "the ground state's order (spins opposed in none of the Mn–Mn pairs at 4.42 Å, all at 4.65 Å and all at 5.40 Å)", "energy_meV_per_magnetic_atom": -13.7}, {"order": "spins opposed in half of the Mn–Mn pairs at 4.42 Å, half at 4.65 Å and all at 5.40 Å", "energy_meV_per_magnetic_atom": -11.5}, {"order": "spins opposed in all of the Mn–Mn pairs at 4.42 Å, none at 4.65 Å and all at 5.40 Å", "energy_meV_per_magnetic_atom": -9.5}, {"order": "spins opposed in all of the Mn–Mn pairs at 4.42 Å, half at 4.65 Å and half at 5.40 Å", "energy_meV_per_magnetic_atom": -9.1}, {"order": "parallel spins", "energy_meV_per_magnetic_atom": 0}]}, "ground_state": {"method": "r²SCAN+U", "program": "dft", "energy_above_hull_meV_per_atom": 44}, "notes_on_the_results": {"notes": ["By their coarse meshes of k-points, the list's energies can be several meV off.", "The crystal lies 44 meV per atom above another structure of this formula, one from the Materials Project in space group Pnma.", "Spins are parallel out to 4.42 Å, and opposed in all of the Mn–Mn pairs at 4.65 Å and in all at 5.40 Å. The spins form alternating (100) layers, 3.0 Å apart.", "This is the lowest state found from nine collinear starts. The list's distances and energies, per Mn, are from rougher runs with fewer k-points, on the structure relaxed from parallel spins. With the full k-points, and relaxed only where that promised a gain, this state lies 13.7 meV per Mn below parallel spins. Relaxing this order promised next to no gain, so its structure is the one to which the parallel start relaxed. The list leaves out further states, from −8.4 up."]}}